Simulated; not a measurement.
{"formula": "Zr2CuAs3", "space_group": "P-4m2", "property": "Bader charges", "method": {"name": "r²SCAN, with Bader's analysis of the density", "program": "our DFT code", "known_error": "In our tests on over 100 crystals, our DFT code's and VASP's mean charges of an element differed by 0.01 e in the median, and by about 0.3 e at most, in perchlorates, where our DFT code's match a calculation with all the electrons."}, "notes": ["Sites are numbered by element in the order of the structure's list, and are given only where an element's atoms differ by 0.05 e or more.", "A Bader charge is not an oxidation state: in a salt it's usually smaller, and in an alloy it also counts how the atoms share the space.", "Our own script averages the atoms' charges, and gives any maximum of the density on a bond between two like atoms of a non-metal or metalloid to those atoms.", "Electrons between the atoms, as in an electride, count as an atom's unless the density has a maximum there."], "structure": {"cell": {"a": 3.704, "c": 8.074}, "sites": [["Zr", "2g", 0, 0.5, 0.274], ["Cu", "1a", 0, 0, 0], ["As", "1b", 0.5, 0.5, 0], ["As", "2g", 0, 0.5, 0.6308]], "relaxed_in": "r²SCAN", "starting_structure": "a calculated one from the Alexandria database"}, "values": {"mean_charges_e": {"Zr": 1.69, "Cu": -0.09, "As": -1.1}, "charges_of_unlike_sites_e": {"As1": -0.93, "As2": -1.18}, "mean_basin_volumes_Å3": {"Zr": 13.7, "Cu": 14.5, "As": 23.0}}, "ground_state": {"method": "r²SCAN", "program": "our DFT code", "energy_above_hull_meV_per_atom": 111, "magnetic_order": "none"}, "run_times": {"this_property": ["Our DFT code, r²SCAN single point with Bader charges (6 atoms, 768 k-points): 35 s on 4 vCPUs (Intel Xeon)."]}}